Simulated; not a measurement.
{"series": "Ions by the loss of NMe2 from Sc(NMe2)2X, in the gas", "what_changes": "the ligand X", "about": "These values are gathered from the members' own records, and the series may have further members that aren't given here. A pair of members is compared in the methods that have both. The methods disagree on it if two put it in opposite orders, each by more than any stated margin, and it's otherwise too close to tell if one is within that margin. Signs are counted likewise. A percentage is null where the mean size is within the margin. Agreement between methods doesn't show that they're right.", "quantities": [{"quantity": "the threshold at 0 K of dissociative attachment, with the electron on what is lost, in eV", "methods_and_checks": ["A threshold is the least energy that an electron has to bring for the parts at rest, with no barrier or resonance calculated, and a negative one means that the step gives out energy. Single points in PySCF, in a triple-zeta basis with diffuse functions (quadruple zeta for CCSD(T)), on ωB97X-D3(BJ) structures, with a shared spin–orbit shift and, unless the value is vertical, zero-point energy. A member may never have been made. Each ion has the lowest form that any start reached. Other isomers weren't searched for, and may lie lower. Thresholds of attachment aren't checked against measurements."], "members": [{"member": "e⁻ + ScH(NMe2)2 → ScH(NMe2) + NMe2⁻ (X = H)", "ωB97M-V": 3.36, "PBE0-D3(BJ)": 3.32, "r²SCAN-D4": 3.28, "B2GP-PLYP-D3(BJ)": 3.47, "CCSD(T)": 3.53}, {"member": "e⁻ + Sc(NMe2)3 → Sc(NMe2)2 + NMe2⁻ (X = NMe2, dimethylamido)", "ωB97M-V": 3.29, "PBE0-D3(BJ)": 3.17, "r²SCAN-D4": 3.09, "B2GP-PLYP-D3(BJ)": 3.32}, {"member": "e⁻ + Sc(NMe2)2(OH) → Sc(NMe2)(OH) + NMe2⁻ (X = OH, hydroxo)", "ωB97M-V": 3.26, "PBE0-D3(BJ)": 3.17, "r²SCAN-D4": 3.11, "B2GP-PLYP-D3(BJ)": 3.32, "CCSD(T)": 3.36}], "agreement": {"margin": 0.05, "all methods": {"on_each_member's_sign": {"agree": 3, "disagree": 0}, "on_each_pair's_order": {"agree": 2, "disagree": 0, "too_close_to_tell": 1}}, "PBE0-D3(BJ) against ωB97M-V": {"on_each_member's_sign": {"agree": 3, "disagree": 0}, "on_each_pair's_order": {"agree": 2, "disagree": 0, "too_close_to_tell": 1}, "mean_difference": -0.0833, "mean_absolute_difference_as_percent_of_the_mean_size": 2.5, "mean_absolute_difference_in_changes_between_members_as_percent_of_their_mean_size": 80.0}, "r²SCAN-D4 against ωB97M-V": {"on_each_member's_sign": {"agree": 3, "disagree": 0}, "on_each_pair's_order": {"agree": 2, "disagree": 0, "too_close_to_tell": 1}, "mean_difference": -0.143, "mean_absolute_difference_as_percent_of_the_mean_size": 4.3, "mean_absolute_difference_in_changes_between_members_as_percent_of_their_mean_size": 120.0}, "B2GP-PLYP-D3(BJ) against ωB97M-V": {"on_each_member's_sign": {"agree": 3, "disagree": 0}, "on_each_pair's_order": {"agree": 2, "disagree": 0, "too_close_to_tell": 1}, "mean_difference": 0.0667, "mean_absolute_difference_as_percent_of_the_mean_size": 2.0, "mean_absolute_difference_in_changes_between_members_as_percent_of_their_mean_size": 80.0}, "CCSD(T) against ωB97M-V": {"on_each_member's_sign": {"agree": 2, "disagree": 0}, "on_each_pair's_order": {"agree": 1, "disagree": 0}, "mean_difference": 0.135, "mean_absolute_difference_as_percent_of_the_mean_size": 4.1, "mean_absolute_difference_in_changes_between_members_as_percent_of_their_mean_size": 70.0}}}, {"quantity": "the threshold at 0 K of dissociative ionisation, in eV", "methods_and_checks": ["A threshold is the least energy that an electron has to bring for the parts at rest, with no barrier or resonance calculated, and a negative one means that the step gives out energy. Single points in PySCF, in a triple-zeta basis with diffuse functions (quadruple zeta for CCSD(T)), on ωB97X-D3(BJ) structures, with a shared spin–orbit shift and, unless the value is vertical, zero-point energy. A member may never have been made. Each ion has the lowest form that any start reached. Other isomers weren't searched for, and may lie lower. The check that follows covers only the members that are marked as within it. On 16 measured thresholds of dissociative ionisation (of halomethanes, three hydrides and three carbonyls), ωB97M-V is off by a mean of 0.25 eV (2.1%), which passes the limit of 3% that was set beforehand, as do its trends."], "members": [{"member": "e⁻ + ScH(NMe2)2 → ScH(NMe2)⁺ + NMe2 + 2 e⁻ (X = H)", "ωB97M-V": 9.62, "PBE0-D3(BJ)": 9.54, "r²SCAN-D4": 9.44, "B2GP-PLYP-D3(BJ)": 9.74, "CCSD(T)": 9.89}, {"member": "e⁻ + Sc(NMe2)3 → Sc(NMe2)2⁺ + NMe2 + 2 e⁻ (X = NMe2, dimethylamido)", "ωB97M-V": 9.02, "PBE0-D3(BJ)": 8.86, "r²SCAN-D4": 8.71, "B2GP-PLYP-D3(BJ)": 9.09}, {"member": "e⁻ + Sc(NMe2)2(OH) → Sc(NMe2)(OH)⁺ + NMe2 + 2 e⁻ (X = OH, hydroxo)", "ωB97M-V": 9.25, "PBE0-D3(BJ)": 9.12, "r²SCAN-D4": 8.97, "B2GP-PLYP-D3(BJ)": 9.35, "CCSD(T)": 9.49}], "agreement": {"margin": 0.05, "all methods": {"on_each_member's_sign": {"agree": 3, "disagree": 0}, "on_each_pair's_order": {"agree": 3, "disagree": 0}}, "PBE0-D3(BJ) against ωB97M-V": {"on_each_member's_sign": {"agree": 3, "disagree": 0}, "on_each_pair's_order": {"agree": 3, "disagree": 0}, "mean_difference": -0.123, "mean_absolute_difference_as_percent_of_the_mean_size": 1.3, "mean_absolute_difference_in_changes_between_members_as_percent_of_their_mean_size": 13.3}, "r²SCAN-D4 against ωB97M-V": {"on_each_member's_sign": {"agree": 3, "disagree": 0}, "on_each_pair's_order": {"agree": 3, "disagree": 0}, "mean_difference": -0.257, "mean_absolute_difference_as_percent_of_the_mean_size": 2.8, "mean_absolute_difference_in_changes_between_members_as_percent_of_their_mean_size": 21.7}, "B2GP-PLYP-D3(BJ) against ωB97M-V": {"on_each_member's_sign": {"agree": 3, "disagree": 0}, "on_each_pair's_order": {"agree": 3, "disagree": 0}, "mean_difference": 0.0967, "mean_absolute_difference_as_percent_of_the_mean_size": 1.0, "mean_absolute_difference_in_changes_between_members_as_percent_of_their_mean_size": 8.3}, "CCSD(T) against ωB97M-V": {"on_each_member's_sign": {"agree": 2, "disagree": 0}, "on_each_pair's_order": {"agree": 1, "disagree": 0}, "mean_difference": 0.255, "mean_absolute_difference_as_percent_of_the_mean_size": 2.7, "mean_absolute_difference_in_changes_between_members_as_percent_of_their_mean_size": 8.1}}}, {"quantity": "the threshold at 0 K of dissociative attachment, with the electron on what remains, in eV", "methods_and_checks": ["A threshold is the least energy that an electron has to bring for the parts at rest, with no barrier or resonance calculated, and a negative one means that the step gives out energy. Single points in PySCF, in a triple-zeta basis with diffuse functions (quadruple zeta for CCSD(T)), on ωB97X-D3(BJ) structures, with a shared spin–orbit shift and, unless the value is vertical, zero-point energy. A member may never have been made. Each ion has the lowest form that any start reached. Other isomers weren't searched for, and may lie lower. Thresholds of attachment aren't checked against measurements."], "members": [{"member": "e⁻ + ScH(NMe2)2 → ScH(NMe2)⁻ + NMe2 (X = H)", "note": "In the reference determinant of CCSD(T), ScH(NMe2)⁻ is a mixture of spins (⟨S²⟩ is 0.58, against 0.00 for a pure singlet), which makes CCSD(T) less sure.", "ωB97M-V": 3.23, "PBE0-D3(BJ)": 3.12, "r²SCAN-D4": 3.02, "B2GP-PLYP-D3(BJ)": 3.33, "CCSD(T)": 3.29}, {"member": "e⁻ + Sc(NMe2)3 → Sc(NMe2)2⁻ + NMe2 (X = NMe2, dimethylamido)", "ωB97M-V": 3.14, "PBE0-D3(BJ)": 3.08, "r²SCAN-D4": 3.06, "B2GP-PLYP-D3(BJ)": 3.22}, {"member": "e⁻ + Sc(NMe2)2(OH) → Sc(NMe2)(OH)⁻ + NMe2 (X = OH, hydroxo)", "ωB97M-V": 3.08, "PBE0-D3(BJ)": 3.01, "r²SCAN-D4": 3.02, "B2GP-PLYP-D3(BJ)": 3.15, "CCSD(T)": 3.05}], "agreement": {"margin": 0.05, "all methods": {"on_each_member's_sign": {"agree": 3, "disagree": 0}, "on_each_pair's_order": {"agree": 0, "disagree": 0, "too_close_to_tell": 3}}, "PBE0-D3(BJ) against ωB97M-V": {"on_each_member's_sign": {"agree": 3, "disagree": 0}, "on_each_pair's_order": {"agree": 2, "disagree": 0, "too_close_to_tell": 1}, "mean_difference": -0.08, "mean_absolute_difference_as_percent_of_the_mean_size": 2.5, "mean_absolute_difference_in_changes_between_members_as_percent_of_their_mean_size": 33.3}, "r²SCAN-D4 against ωB97M-V": {"on_each_member's_sign": {"agree": 3, "disagree": 0}, "on_each_pair's_order": {"agree": 0, "disagree": 0, "too_close_to_tell": 3}, "mean_difference": -0.117, "mean_absolute_difference_as_percent_of_the_mean_size": 3.7, "mean_absolute_difference_in_changes_between_members_as_percent_of_their_mean_size": 100.0}, "B2GP-PLYP-D3(BJ) against ωB97M-V": {"on_each_member's_sign": {"agree": 3, "disagree": 0}, "on_each_pair's_order": {"agree": 3, "disagree": 0}, "mean_difference": 0.0833, "mean_absolute_difference_as_percent_of_the_mean_size": 2.6, "mean_absolute_difference_in_changes_between_members_as_percent_of_their_mean_size": 20.0}, "CCSD(T) against ωB97M-V": {"on_each_member's_sign": {"agree": 2, "disagree": 0}, "on_each_pair's_order": {"agree": 1, "disagree": 0}, "mean_difference": 0.015, "mean_absolute_difference_as_percent_of_the_mean_size": 1.4, "mean_absolute_difference_in_changes_between_members_as_percent_of_their_mean_size": 60.0}}}]}